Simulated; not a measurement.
{"formula": "Tl2Ag2TiSe4", "space_group": "C222", "property": "band gap", "method": {"name": "HSE06, without phonons or spin–orbit coupling, but for the values that name the coupling", "program": "dft", "known_error": "In our tests on nine compounds of Cu with an early transition metal, HSE06 was usually too wide, by 0.3 eV on average, and in two such oxides of Ag it was within 0.25."}, "notes": ["HSE06's band edges were sought on its k-mesh, at points where the ground state's bands lie at or near their edges, and where its own levels pointed to a narrower gap. So a place that symmetry doesn't fix is usually taken from those bands, and is only rough.", "The change that spin–orbit coupling makes to the gap is from HSE06 made self-consistent with it.", "Coordinates of k are in the reciprocal axes of the conventional cell."], "structure": {"cell": {"a": 6.028, "b": 13.364, "c": 6.006}, "sites": [["Tl", "4k", 0.25, 0.25, 0.2466], ["Ag", "2a", 0, 0, 0], ["Ag", "2c", 0.5, 0, 0.5], ["Ti", "2b", 0, 0.5, 0], ["Se", "8l", 0.2233, 0.3868, 0.7774]], "relaxed_in": "r²SCAN+rVV10", "starting_structure": "a guess, made by putting other elements into another crystal's structure, and relaxing or resizing it with learned potentials"}, "values": {"band_gap_eV": 1.92, "gap_type": "indirect", "valence_top_at": "near k = (0.5, 0, 0.5)", "conduction_bottom_at": "near k = (0, 0.67, 0)", "least_direct_gap_eV": 2.26, "least_direct_gap_at": "zone-boundary point k = (0, 0, 0.5)", "band_gap_with_spin_orbit_eV": 1.77, "least_direct_gap_with_spin_orbit_eV": 2.14}, "ground_state": {"method": "r²SCAN+rVV10", "program": "dft", "energy_above_hull_meV_per_atom": 0, "band_gap_eV": 1.44, "band_gap_with_spin_orbit_eV": 1.29, "magnetic_order": "none"}, "run_times": {"this_property": ["HSE06 single point with band energies, 2 runs (9 atoms): 23 s (3×3×3 k-mesh, bands at 3 k-points) and 58 s (90 k-points, bands at 7 k-points) on 16 vCPUs (Intel Xeon).", "HSE06+SOC single point with band energies (9 atoms, 3×3×3 k-mesh, bands at 3 k-points): 2.4 min on 16 vCPUs (Intel Xeon).", "Together these used 60 vCPU-minutes."]}}